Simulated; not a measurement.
{"material": "amorphous InGaZnO₄", "defect": "Y in place of In", "method": "These results are calculated by density functional theory, in the hybrid HSE06 unless a key names another functional. The film is modelled by 6 periodic cells, with no surface, which were chosen from 8 for a low energy and a wide gap. First the learned potential PET-MAD-S 1.6 quenched them from the melt at about 60 K/ps, with springs to keep hot anions from pairing. r²SCAN then aged each by keeping whichever of over 100 local disturbances lowered it, and r²SCAN+rVV10 relaxed it to zero stress. Plain r²SCAN then relaxed its atoms once more. Each site is a random In atom of a cell. The film only relaxes about the defect, and isn't melted or annealed with it, so an impurity that was there during growth may be bonded otherwise. Our plane-wave PAW DFT code relaxed each charge at fixed volume and spin, first in r²SCAN (500 eV) from distorted starts and from the neighbouring charges' structures, and then in HSE06 (450 eV) from the best of those, at the k-point (¼, ¼, ¼), with Γ too for the band edges. Spin–orbit coupling and zero-point motion are left out. Charged cells have Kumagai and Oba's correction, and vertical levels that of Gake et al., both in our own code, with the film's dielectric constants from perturbation theory in r²SCAN, at Γ in one to three of its cells.", "known_error": "In our tests, mostly on vacancies, H and main-group guests in oxides and nitrides, a site's thermodynamic level in HSE06 moved by 0.05 eV in VASP at the same structures (root mean square), by 0.2 in a cell four times as large, and by 0.2 with 60% more starts, which moved a mean of six sites by 0.1. Most hardly moved, and a few by 1 eV or more. Those starts moved HSE06's vertical levels by 0.4 eV, and formation energies in both HSE06 and r²SCAN by 0.2, apart from two sites in Si₃N₄. Where we compared them, HSE06's gaps of such cells lay from about 1.5 eV under measured ones (SiO₂ and AlN) to about 1 over (Nb₂O₅), so whether a level near an edge is in a real film's gap isn't settled.", "check_against_measurements": "In HSE06, eleven vertical levels in amorphous oxides were 0.9 eV from measured absorption, photoemission and detrapping energies (root mean square), which misses our bar of 0.6, though an absorption also has the attraction that these leave out. The error in a change was 1.2 eV, against 2.1 for predicting none. HSE06's thermodynamic levels in two silicate glasses failed against redox potentials in melts: under 80% of pairs were in order, and changes were worse than predicting none. A melt compensates each charge and these cells don't, and the errors follow the defect's charge, by about 1 eV for each unit.", "definitions": "A level is the Fermi level at which two relaxed charges are equal in energy, whatever barrier lies between them. A vertical level keeps the atoms of its first charge, and has no attraction between electron and hole. Each method's edges are its own highest filled and lowest empty levels of the same cell with nothing added. They can be tail states, and they and the film's own traps can lie on the miscoordinated atoms that a fast quench leaves. U is the level at which a charge gains an electron less that at which it loses one. It is given only at sites where every carrier is on or beside the defect, and the spin on the Y changes in both steps with no bond between anions made or broken, so its mean needn't be the difference of the mean levels. A carrier counts as spread if under about half of it lies in a sphere of 15 atoms' volume. So small a cell can't hold a shallow, hydrogen-like state. A state with no unpaired electron is spin-restricted. Each method has its own state of each charge, which is the lowest that it found, except that one with a spread carrier has to be 0.7 eV lower to count, and one with a carrier trapped elsewhere 0.5 eV. Charges that weren't tried can be lower, as the film itself can trap further carriers. A bond is any contact within 0.45 Å of the covalent radii's sum that no third atom bridges at over 80°. Formation energies have the Fermi level at the method's own valence edge, and exchange atoms with hcp Y and tetragonal In. They leave out what the glass itself gained, where undoing the defect shows a gain. If the Y held all the change, its formal valence would be the charge plus 3. An atom's spin or share is that in its Voronoi cell.", "charges_tried": ["+1", "0", "−1"], "site": "4 of 6", "place_angstrom": [8.59, 1.51, 8.51], "bonds_of_the_In_that_was_there_in_r2scan": "O at 2.07, O at 2.11, O at 2.11, O at 2.12, O at 2.23 Å", "the_host_cells_atoms_by_number_of_bonds_in_r2scan": {"Ga": {"4": 9, "5": 5, "6": 1}, "In": {"5": 5, "6": 10}, "O": {"3": 24, "4": 36}, "Zn": {"4": 11, "5": 4}}, "structure_before_relaxing_made_from_the_r2scan_host": {"lattice_angstrom": [[10.903, -0.011, -0.027], [-0.012, 10.698, -0.102], [-0.027, -0.1, 10.955]], "positions_angstrom": {"Ga1": [5.69, 5.49, 4.15], "Ga2": [9.83, 1.01, 4.79], "Ga3": [9.52, 4.23, 11.1], "Ga4": [4.11, -0.54, 3.29], "Ga5": [3.78, 9.61, 0.17], "Ga6": [2.34, 6.7, 9.95], "Ga7": [9.78, 8.36, 5.24], "Ga8": [8.16, 7.44, -0.08], "Ga9": [10.02, 4.22, 5.88], "Ga10": [1.46, 1.82, 6.13], "Ga11": [1.55, 4.39, 7.52], "Ga12": [-0.01, 6.71, 0.47], "Ga13": [7.14, 2.9, 5.71], "Ga14": [5.01, 8.21, 5.47], "Ga15": [5.27, 1.11, 8.09], "In16": [2.72, 9.09, 8.07], "In17": [6.26, 4.55, 12.26], "In18": [7.21, 10.22, 10.59], "In19": [3.75, 6.66, 1.92], "In20": [1.58, 0.93, 1.96], "In21": [7.14, 10.53, 5.3], "In22": [9.68, 1.56, 0.81], "In23": [7.26, 4.57, 8.95], "In24": [11.16, 9.44, 10.3], "In25": [0.88, 8.36, 2.6], "In26": [9.12, 5.59, 3.28], "In27": [4.13, 5.8, 7.1], "In28": [4.2, 4.17, -1.23], "In29": [3.87, 2.98, 3.33], "O30": [9.85, 7.59, 10.16], "O31": [3.21, 2.49, 10.66], "O32": [10.76, 5.06, 7.33], "O33": [8.02, 0.63, 1.49], "O34": [9.54, 3.87, 1.92], "O35": [7.96, 1.67, 4.49], "O36": [6.08, 3.6, 10.45], "O37": [9.01, 0.54, 6.68], "O38": [3.69, 0.23, 8.37], "O39": [5.23, 7.38, 3.78], "O40": [9.3, 10.7, 9.89], "O41": [10.69, 9.85, 1.39], "O42": [1.63, 2.57, 7.81], "O43": [3.7, 7.79, 6.78], "O44": [4.45, 4.93, 2.85], "O45": [3.91, 9.66, 4.97], "O46": [2.21, 10.51, 0.02], "O47": [7.72, 8.63, 1.25], "O48": [5.56, 3.63, 4.93], "O49": [2.52, 4.99, 6.0], "O50": [9.61, 8.48, 7.1], "O51": [2.04, 9.99, 3.12], "O52": [8.32, 4.37, 5.25], "O53": [5.74, 2.71, 2.07], "O54": [2.07, 6.73, 3.03], "O55": [0.3, 5.04, -0.19], "O56": [-0.04, 4.95, 4.36], "O57": [3.71, 8.11, 9.82], "O58": [3.05, 5.4, 11.16], "O59": [10.59, 1.43, 3.07], "O60": [8.25, 6.23, 7.98], "O61": [0.65, 8.06, 4.85], "O62": [8.11, 5.48, 10.88], "O63": [6.79, 0.59, 8.94], "O64": [1.24, 7.59, 8.7], "O65": [5.65, 6.68, 0.85], "O66": [0.68, 2.01, 0.3], "O67": [3.73, 1.06, 2.41], "O68": [1.96, 3.17, 2.44], "O69": [5.79, 6.15, 5.9], "O70": [6.55, 8.85, 6.33], "O71": [7.79, 3.18, 7.49], "O72": [5.41, 5.67, 8.77], "O73": [10.7, 2.55, 5.58], "O74": [2.7, 5.26, 8.66], "O75": [1.02, 10.36, 8.58], "O76": [4.71, 2.93, 8.02], "O77": [8.9, 2.84, 10.13], "O78": [7.13, 5.43, 2.98], "O79": [0.73, 0.15, 5.84], "O80": [7.06, 8.27, 9.62], "O81": [9.15, 9.87, 4.26], "O82": [2.93, 2.13, 5.09], "O83": [6.08, 10.27, 3.39], "O84": [8.66, 7.05, 4.75], "O85": [10.09, 7.01, 2.05], "O86": [5.94, 1.32, 6.31], "O87": [4.17, 8.82, 1.79], "O88": [1.47, 7.77, 0.44], "O89": [5.23, 10.69, 0.02], "Zn90": [7.69, 8.19, 7.76], "Zn91": [10.29, 6.86, 8.16], "Zn92": [1.55, 6.1, 4.72], "Zn93": [0.2, 3.35, 3.21], "Zn94": [1.78, 3.77, 0.58], "Zn95": [10.51, 10.23, 7.29], "Zn96": [5.43, 7.18, 9.97], "Zn97": [4.33, 2.7, 6.2], "Zn98": [8.96, 9.74, 2.29], "Zn99": [1.98, 9.57, 5.04], "Zn100": [7.74, 6.07, 6.13], "Zn101": [6.83, 1.35, 2.84], "Zn102": [2.18, 1.23, 9.48], "Zn103": [4.72, 1.74, 0.7], "Zn104": [6.16, 8.3, 2.34], "Y105": [8.59, 1.51, 8.51]}}, "gap_in_hse06_ev": 2.78, "gap_in_r2scan_ev": 1.63, "levels": [{"charges": "+1/0", "above_valence_edge_in_hse06_ev": 0.46, "below_conduction_edge_in_hse06_ev": 2.33, "above_valence_edge_in_r2scan_ev": -0.25, "notes_on_hse06": ["Here the spin changes on the atoms beside the Y, and hardly on the Y itself."]}, {"charges": "0/−1", "above_valence_edge_in_hse06_ev": null, "below_conduction_edge_in_hse06_ev": null, "notes_on_hse06": ["Here there is no value, as a carrier is spread over the cell at charge −1."]}], "vertical_levels": [{"from_charge": "+1", "to_charge": "0", "above_valence_edge_in_hse06_ev": 2.33, "below_conduction_edge_in_hse06_ev": 0.46}], "states_in_hse06": [{"charge": "+1", "unpaired_electrons": 1, "carriers": "on or beside the defect", "lowest_of_the_charges_tried_at_fermi_levels": "below 0.46 eV", "formation_energy_in_r2scan_ev": -4.65, "correction_included_in_hse06_ev": 0.16, "bonds_of_the_added_Y": "O at 2.12, O at 2.14, O at 2.18, O at 2.22, O at 2.38 Å", "atoms_with_most_spin": [{"atom": "O71", "spin": 0.66, "from_the_added_atom_angstrom": 2.4, "bonds": "Ga at 1.92, In at 2.19, Y at 2.38 Å"}, {"atom": "O52", "spin": 0.32, "from_the_added_atom_angstrom": 4.0, "bonds": "Ga at 1.82, Ga at 1.95, Zn at 2.00 Å"}], "other_minima": [{"uncorrected_energy_over_this_in_hse06_ev": -0.16, "unpaired_electrons": 1, "carriers": "some trapped elsewhere in the film"}, {"uncorrected_energy_over_this_in_hse06_ev": 0.35, "unpaired_electrons": 1, "carriers": "some trapped elsewhere in the film"}], "unpaired_electrons_tried_in_either_method": [1], "starts": {"HSE06": 4, "r²SCAN": 14}, "largest_force_ev_per_angstrom": 0.043, "relaxed_positions_of_atoms_that_moved_over_0.15_angstrom": {"Ga13": [6.97, 2.77, 5.62], "In22": [9.7, 1.59, 1.13], "O52": [8.26, 4.23, 5.64], "O62": [8.17, 5.58, 11.03], "O71": [7.46, 3.2, 7.43], "O77": [8.91, 3.27, 9.76], "O78": [7.18, 5.19, 3.12]}}, {"charge": "0", "unpaired_electrons": 0, "lowest_of_the_charges_tried_at_fermi_levels": "above 0.46 eV", "formation_energy_in_r2scan_ev": -4.9, "bonds_of_the_added_Y": "O at 2.12, O at 2.18, O at 2.18, O at 2.19, O at 2.31 Å", "unpaired_electrons_tried_in_either_method": [0], "starts": {"HSE06": 1, "r²SCAN": 7}, "largest_force_ev_per_angstrom": 0.023}, {"charge": "−1", "unpaired_electrons": 1, "carriers": "some spread over the cell", "bonds_of_the_added_Y": "O at 2.11, O at 2.18, O at 2.18, O at 2.19, O at 2.31 Å", "atoms_with_most_spin": [{"atom": "In16", "spin": 0.06, "from_the_added_atom_angstrom": 5.9, "bonds": "O at 2.08, O at 2.08, O at 2.18, O at 2.20, O at 2.23 Å"}], "unpaired_electrons_tried_in_either_method": [1], "starts": {"HSE06": 2, "r²SCAN": 8}, "largest_force_ev_per_angstrom": 0.021}]}